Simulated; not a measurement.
{"formula": "Zr8Ti", "space_group": "I4/mmm", "property": "plasma frequency and Fermi velocity", "method": {"name": "r²SCAN", "program": "The DFT code and BoltzTraP2 26.3.1", "known_error": "In our tests on 28 metals, its plasma frequencies missed the measured ones by 13% in the median and were mostly too high, most of all in the magnets Fe and FeSn, at 1.7 and 2.6 times the measured."}, "notes": ["BoltzTraP2 interpolated the bands from 4305 irreducible k-points. The sums over the Fermi surface are at 300 K, without spin–orbit coupling. The plasma frequency is Drude's, unscreened. All electrons are taken to have one mean free path λ, which isn't calculated. Correlations that make electrons heavier are left out."], "values": {"plasma_frequency_eV": 4.87, "rms_fermi_velocity_1e5_m_per_s": 3.78, "resistivity_times_mean_free_path_1e-16_ohm_m2": 8.42, "lowest_plasma_frequency_eV": 4.84, "highest_plasma_frequency_eV": 4.95, "resistivity_times_mean_free_path_along_best_axis_1e-16_ohm_m2": 7.93, "resistivity_times_mean_free_path_along_worst_axis_1e-16_ohm_m2": 8.69}, "structure": {"cell": {"a": 9.546, "c": 4.472}, "sites": [["Zr", "8h", 0.3376, 0.3376, 0], ["Zr", "8i", 0.3308, 0, 0], ["Ti", "2a", 0, 0, 0]], "relaxed_in": "r²SCAN", "starting_structure": "a calculated one from the Alexandria database"}, "ground_state": {"method": "r²SCAN", "program": "dft", "energy_above_hull_meV_per_atom": 85, "magnetic_order": "none"}, "notes_on_the_results": {"notes": ["The plasma frequency is 4.84 eV in the ab plane and 4.95 along c, with a root mean square of 4.87. On their own k-mesh, these sums have 1.44 states per eV and atom at the Fermi level.", "The resistivity times λ is 8.69 × 10⁻¹⁶ Ω m² in the ab plane and 7.93 along c, with a harmonic mean of 8.42."]}, "run_times": {"this_property": ["r²SCAN single point with band energies (9 atoms, 192 k-points, bands at 48 k-points): 17 s on 4 vCPUs (AMD EPYC).", "r²SCAN single point with band energies, 12 runs (9 atoms, 192 k-points): from 10 s (bands at 110 k-points) to 40 s (bands at 1,595 k-points) on 16 vCPUs (AMD EPYC), summing to 4.1 min.", "BoltzTraP2, band interpolation and Boltzmann transport, 5 runs (9 atoms, 12 bands): from 4 s (48 irreducible k-points) to 22 s (1,595 irreducible k-points) on 4 vCPUs (AMD EPYC), summing to 47 s.", "BoltzTraP2, band interpolation and Boltzmann transport (9 atoms, 12 bands, 4,305 irreducible k-points): 1.8 min on 32 vCPUs (AMD EPYC).", "Together these used 2.1 vCPU-hours."]}}